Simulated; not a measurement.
{"film": "Rh", "face": "Rh(211)", "precursor": "Rh(acac)(CO)2", "co_reactants": ["O2"], "abbreviations": {"Hacac": "acetylacetone (enol), C5H8O2", "acac": "acetylacetonate, C5H7O2"}, "about": "A calculated cycle of thermal atomic layer deposition (ALD), in growth on one face of the film itself, so it says nothing of nucleation on another material. Its values are calculated, and use a measurement only where they say so. The precursor and the process may never have been tried, and volatility wasn't calculated. * marks an adsorbed species, (g) a gas and (s) a solid. Formulas show which atoms are joined, and no multiple bonds.", "caveat": "In rev-vdW-DF2's tests of this slab with Cl, CO and an adatom, a finer k-mesh than the energies' moved an energy of adsorption by up to 0.02 eV (1.3%), a wider cell (where the site was the same) by 0.006 eV (0.4%), and more held layers by 0.03 eV (1.7%), where the percentages are of those energies' mean size. The clean slab has no moment in rev-vdW-DF2, but r²SCAN+rVV10 has a magnetic state that is 2 meV an atom lower, which isn't used.", "series": ["Thermal ALD on Rh(211) with O2, in which the metal's precursor changes", "Thermal ALD on Rh(211) from Rh(acac)(CO)2, in which the co-reactant changes", "Thermal ALD from Rh(acac)(CO)2 and O2, in which the film or its face changes"], "conditions": "Rh(acac)(CO)2 at 10 Pa for 2 s, then O2 at 100 Pa for 10 s, each followed by 5 s in vacuum.", "method": {"slab": "The slab was cut from the crystal at rev-vdW-DF2's lattice (a = 3.811 Å), and is 8.4 Å thick, with its lowest 50% of atoms held. It has (111) terraces three atoms wide, between (100) steps.", "dft": "Plane-wave PAW DFT in our DFT code. Each adsorbed fragment and each step was calculated alone on a slab about 11 to 14 Å wide. Learned potentials proposed poses and paths, and rev-vdW-DF2 gave the structures and the adsorbates' harmonic vibrations. r²SCAN+rVV10, optB88-vdW and RPBE are single points on those. optB88-vdW is close kin to rev-vdW-DF2, so their agreement shows little. RPBE has no dispersion, and can leave a molecule unbound on those structures, which acts as a false barrier to its landing, so its kinetics means little for bulky precursors.", "network": "The steps were listed by rule: the loss of each ligand, the scissions of small fragments, chosen transfers of H and of ligands, and the ways to volatile products. A step outside that list may be faster. A metal complex or silane that any of our cycles doses is taken only in the pose in which it lands, even where a step makes it on the face. Some have a form that is lower by 0.2 to about 2 eV, so such a step can be far too slow. A larger ligand breaks down only by the one or two routes that a rough search with the learned potential PET-MAD found easiest, and takes H in one order. That choice matters: for one Ru precursor, adding other cycles' carbon fragments cut the growth 7 to 600 times, and the precursor's own deposition thousands of times.", "rates": "Harmonic transition-state theory, on the adsorbates' own modes less a saddle's lowest, with those under 50 cm⁻¹ raised to that, and ideal gases with their full entropy. There's no tunnelling, and equivalent paths count once. Diffusion and a molecule's landing in its adsorbed state are assumed to have no barrier. An atom joins or leaves a solid, with no barrier, as a bare adatom. On a flat face a lone one usually lies well above the solid, so the last ligand may leave more easily at a real step or island. A metal atom can also do so with one of the face's O, as at a kink, and in a further run with one halogen. Either can give etching, which may or may not be real. Where DFT's layers of a compound film's own elements, or of Al or Zn, gather into islands, atoms also pass straight between those and the solids, which can speed etching as well as growth, though a step's values are a lone adatom's. Other atoms first have to leave theirs.", "simulation": "Our own mean-field rate equations, with 15 sites a nm² and nothing fitted to measurements, ran from the clean face for up to 100 cycles. Residues can go on building up for thousands, so even a growth that isn't marked as still changing may later fall, or stop. By-products never return, one with a metal, Si or B but no C or H leaves no faster than its vapour pressure in that functional allows (where it isn't also a reactant, and the calculated solids and 100 Pa of O2 can make it up; RPBE's is often many powers of ten above the others', and can give false etching), and the face keeps its structure. In a cycle, residues stay on top and block the face, and a solid that their chemical potentials favour is only noted. The precursor was also run by itself, on the steps that all its cycles on this face share, and once more with its metal's carbides, nitrides, oxides and phosphides free to grow and one atomic layer of the film within reach. Any carbon of its own can also become graphite, with no barrier, in a third such run, and in no other. In those three its own O, and its N except on a nitride, are crowded as its other fragments are. No other solid has a surface of its own, so the model can miss the growth of an oxide that ends a real window. The cycles ended sooner only where they repeated exactly, or were very slow to integrate. Any others are marked as still changing if their deposit varied by over 5% plus 0.005 atoms a nm² in the last 30, unless they swing. A swing's mean can depend on the time steps. Bare foreign adatoms that are under 1e-20 a site name no solid, unless the face also holds islands of them, or bare carbon chains.", "crowding": "A fragment's binding weakens as in DFT's layers of it, or of one with the same two or more atoms other than H, and steeply beyond the densest, which a small cell can make too sharp for a large ligand. Any other, and NH3, is raised by the layer's spreading pressure times its van der Waals footprint, and if it's volatile by at most its binding. Any attraction in DFT's layers is left out, unless single atoms gather into islands. A gas with a calculated vapour pressure counts as volatile above 1e-4 Pa, a sharp switch that can itself start or stop the growth. Only this cycle's own layers lend their curves, so another cycle on this face may crowd the same fragment differently. A molecule that may lie on top of the layer takes almost no room, so one that evaporates slowly can pile up past a layer. A metal complex's saddle is raised as its reactants are, and any other by the mean of its two sides. There are no hydrogen bonds between unlike species, so NH3 and H2O are hindered too much. In 5678 of our rev-vdW-DF2 calculations of a fragment or a saddle in a layer of another, made after this rule was chosen, the mean rise was 0.52 eV, and 0.80 eV by this rule, whose mean error was 0.50 eV (77% of the rises' mean size). 40% of those layers were of O, CO, Cl or F, and 75% on pure metals. A full layer can jam, since a step's products need their whole size in it, which can give a false lack of growth. Growth can be very sensitive to those sizes: making one residue 7% smaller cut one cycle's a hundredfold, and giving fragments that differ only in H their own sizes, in place of one, moved some onsets by over 200 K, in several functionals alike. The model also assumes that H crowds only H, that bare metal atoms crowd only each other, that a co-reactant's own O, N, halogen, Si, B, Al or Zn species crowd only each other (but for O beside a halide or oxide precursor), and that all the rest crowd each other. In DFT's layers those groups do crowd each other. The assumption stands in for a real layer's defects and for reactions on top of it, so the groups' amounts can add up to more than a real face holds. One further run has a single group. Where a layer was calculated in two cells, and its lone fragment binds more strongly in the wider one than in the narrower, that gain is left out, as is any smaller repulsion."}, "checks_against_measurements": ["This model missed our pass mark against published processes (70% of each outcome right, and temperatures within 50 K, better than guessing their median and 75% in order). So did an earlier version, whose cases guided its changes. It ran at its own doses, on flat faces, and is fitted to no case, but wasn't built blind to any. Growth counted, self-limited or not, at any temperature that the paper tried, unless one foreign solid stayed favoured. The figures are rev-vdW-DF2's. Its new cases are too few for a pass. Of 6 processes that grew the metal, it grew it in 3, but all of those are just old cases with one more dose. In 6 that grew an oxide or a nitride, it grew no metal, but nothing else either. For 7 precursors, its temperatures of decomposition were a mean 219 K from the published ones (42% of the absolute temperature; +162 K with its sign), or 120 K (23%; +40 K) if their carbon can become graphite, against 85 K for guessing their median. Many of the published ones are only upper bounds, and one is disputed. On the old cases, which are no test of the changes, it grew the metal in 19 of the 24 that did (RPBE in 4, and rev-vdW-DF2 in 2 if every adsorbate crowds every other), and wrongly in 3 of the 11 that didn't. It was off by 78 K (16%; +58 K) in 18 lowest reported temperatures of growth, against 47 K for guessing, and by 267 K (50%; +255 K) in 8 of decomposition, or 126 K (24%; +37 K) with graphite, against 86 K. Temperatures outside 50 to 650 °C count as those ends, and without graphite 9 of the 15 precursors didn't decompose below 650 °C. Most of the processes that grew the metal burn the ligands of Ru, Rh or Ir, and none confirms the model's growth from a chloride, or of a silicide or an aluminide.", "Against the tabulated enthalpies of 26 whole reactions of 12 precursors (halides, carbonyls and RuO₄), for each molecule of precursor, the mean absolute error was 1.57 eV (47% of the mean size) in rev-vdW-DF2, 1.59 (47%) in r²SCAN+rVV10, 1.94 (57%) in optB88-vdW and 1.76 (52%) in RPBE. Every one was too far uphill in every method, so the methods' spread doesn't show this error. VASP repeated three of them in all but RPBE, and was a further 0.05 to 0.36 eV uphill (2% to 13% of the error). In rev-vdW-DF2, 93 differences between them of over 0.3 eV (5.1 on average) were 15% off, and 95% had the right sign. So rev-vdW-DF2 missed our pass mark (0.5 eV and 15%). For 3 that burn two precursors' ligands, the mean absolute error was 5.53 eV (8.9% of the mean size) in rev-vdW-DF2, 4.46 (7.1%) in r²SCAN+rVV10, 5.67 (9.1%) in optB88-vdW and 4.88 (7.8%) in RPBE. So rev-vdW-DF2 missed our pass mark (the same).", "Against 15 barriers of small molecules on Ru, Rh, Ir and NiAl, derived from measurements (three are those of functionals that match molecular beams, one of them RPBE), the mean absolute error was 0.41 eV (46% of the mean size) in rev-vdW-DF2, 0.50 (55%) in r²SCAN+rVV10, 0.35 (39%) in optB88-vdW and 0.16 (18%) in RPBE. On average rev-vdW-DF2 put the 7 from the gas 0.56 eV (77%) too low, the 5 splittings on the surface 0.29 eV (31%) too low and the 3 recombinations 0.28 eV (22%) too high. In rev-vdW-DF2, 29 differences between them of over 0.2 eV (0.87 on average) were 58% off, and 86% had the right sign. So rev-vdW-DF2 missed our pass mark (0.2 eV and 25%, with differences under 50% off and 85% right in sign). RPBE met it. Trends between faces are barely tested. No measured case had a halogen, a precursor or a large ligand, or was on Mo or a silicide.", "Against 9 binding energies of H, O and small molecules on Ru, Rh and Ir, derived from measurements, the mean absolute error was 0.33 eV (29% of the mean size) in rev-vdW-DF2, 0.49 (43%) in r²SCAN+rVV10, 0.33 (29%) in optB88-vdW and 0.29 (25%) in RPBE. In rev-vdW-DF2, all of them were too strong. RPBE's error is mostly that of NH₃ and two alkanes, which it binds too weakly or not at all. In rev-vdW-DF2, 7 differences between them of over 0.2 eV (0.61 on average) were 25% off, and 100% had the right sign. So rev-vdW-DF2 missed our pass mark (0.2 eV and 25%, with differences under 50% off and 85% right in sign). Trends between faces are barely tested. No measured case had a halogen, a precursor or a large ligand, or was on Mo or a compound."], "this_network": {"fragments": 71, "steps": {"with a saddle": 133, "with no saddle on their lowest proposed path": 1, "with an estimated top": 1}, "layers": 11}, "how_steps_are_given": "Each functional's list is the reaction energy and the barrier (electronic, in eV), and log10 of the rate constant per second at 200, 300 and 400 °C. All are for the bare face, and count from reactants that lie apart, so crowding changes them. A rate is the constant times each reactant's coverage, and a landing's is for one site at its dose's pressure. The bonds and the prefactor are rev-vdW-DF2's, and the prefactor goes with the electronic barrier at 300 °C. The lists of fastest steps rank only scissions, chosen transfers and desorption, and not additions or most other reverse steps, which may be faster.", "cycle": {"simulation": "rev-vdW-DF2's at 275 °C", "outcome": "self-limited growth", "its last cycle's balance for each Rh atom, to two figures, without traces but with side reactions, which an endless supply of gas can make huge": "Rh(acac)(CO)2(g) + 4.7 O2(g) → Rh(s) + 3.8 CO2(g) + 3.2 CO(g) + H2(g) + 2.5 H2O(g)", "route": "One closed route along that cycle's net flows, for one unit of Rh. Others run beside it, so its net reaction needn't be the balance.", "net": {"reaction": "Rh(acac)(CO)2(g) + 27/4 O2(g) → Rh(s) + 7 CO2(g) + 7/2 H2O(g)", "electronic energy, and free energy at 200, 300 and 400 °C with each gas at 1 bar, in eV": {"rev-vdW-DF2": [-28.59, -29.95, -30.25, -30.56], "r²SCAN+rVV10": [-28.24, -29.6, -29.9, -30.21], "optB88-vdW": [-28.44, -29.8, -30.11, -30.42], "RPBE": [-28.14, -29.5, -29.81, -30.11]}, "agreement": "The functionals agree on the sign at 300 °C, where they differ by up to 0.44 eV, or 1% of its mean size.", "by_other_methods": {"about": "Enthalpy at 298 K, partly from measurement. The gases and the solid's free atoms are in each method, in Gaussians, with rev-vdW-DF2's vibrations. The atoms condense by their elements' measured enthalpies of sublimation (CRC Handbook, 2000), and a compound forms from its elements in rev-vdW-DF2. It has no spin–orbit coupling, whose lowering of a heavy atom would put deposition further downhill. No rate or simulation uses it. Against the tabulated enthalpies of 12 reductions of gaseous halides and oxides by H₂, the mean absolute error was 0.46 eV (20% of the mean size) in ωB97M-V, 0.55 (23%) in ωB97M(2) and 0.35 (15%) in CCSD(T). So ωB97M-V missed our pass mark (0.5 eV and 15%). On the 26 reactions by which the slabs' methods were checked, the mean absolute error was 0.72 eV (21% of the mean size) in ωB97M-V, 0.85 (25%) in ωB97M(2) and 0.32 (9.4%) in CCSD(T). On the 3 that burn ligands, the mean absolute error was 1.68 eV (2.7% of the mean size) in ωB97M-V, 1.68 (2.7%) in ωB97M(2) and 0.32 (2.1%) in CCSD(T) (on the 1 that gave a value). No scored case had Rh or Ir.", "enthalpy_at_25_°C_eV": {"CCSD(T)": -30.45, "ωB97M-V": -30.27, "ωB97M(2)": -29.9}}}, "doses": [{"dose": "Rh(acac)(CO)2", "sum": "Rh(acac)(CO)2(g) + 15/2 O* → Rh(s) + 4 CO2(g) + 7/2 H2O(g) + 3 C*", "steps": [{"step": "Rh(acac)(CO)2(g) → Rh(acac)(CO)2*", "rev-vdW-DF2": [-4.12, 0.0, 3.7, 3.7, 3.6], "r²SCAN+rVV10": [-4.77, 0.0, 3.7, 3.7, 3.6], "optB88-vdW": [-4.07, 0.0, 3.7, 3.7, 3.6], "RPBE": [-1.68, 0.0, 3.7, 3.7, 3.6]}, {"step": "Rh(acac)(CO)2* → Rh(CO)2* + acac*", "rev-vdW-DF2": [-0.29, 0.33, 9.1, 9.7, 10.1], "r²SCAN+rVV10": [-0.34, 0.34, 9.0, 9.6, 10.0], "optB88-vdW": [-0.22, 0.36, 8.8, 9.4, 9.9], "RPBE": [-0.38, 0.39, 8.5, 9.2, 9.7], "bonds_at_the_saddle": "Rh–O 2.88 Å", "log10_prefactor": 12.6}, {"step": "acac* → CH3C(O)CHC(CH2)O* + H*", "rev-vdW-DF2": [-0.22, 0.56, 7.7, 8.5, 9.0], "r²SCAN+rVV10": [-0.31, 0.52, 8.1, 8.8, 9.3], "optB88-vdW": [-0.15, 0.68, 6.4, 7.4, 8.2], "RPBE": [0.04, 0.82, 4.9, 6.2, 7.1], "bonds_at_the_saddle": "C–H 1.45 Å", "log10_prefactor": 13.4}, {"step": "CH3C(O)CHC(CH2)O* → CH2C(O)CHC(CH2)O* + H*", "rev-vdW-DF2": [-0.23, 0.53, 8.3, 9.0, 9.6], "r²SCAN+rVV10": [-0.37, 0.48, 8.8, 9.4, 9.9], "optB88-vdW": [-0.19, 0.59, 7.7, 8.5, 9.2], "RPBE": [0.18, 0.84, 5.0, 6.4, 7.3], "bonds_at_the_saddle": "C–H 1.42 Å", "log10_prefactor": 13.7}, {"step": "CH2C(O)CHC(CH2)O* → CH2C(O)CHC(CH)O* + H*", "rev-vdW-DF2": [-0.08, 0.58, 8.1, 9.0, 9.6], "r²SCAN+rVV10": [-0.18, 0.55, 8.4, 9.3, 9.8], "optB88-vdW": [0.03, 0.69, 6.9, 8.0, 8.8], "RPBE": [0.11, 0.78, 6.0, 7.3, 8.1], "bonds_at_the_saddle": "C–H 1.61 Å", "log10_prefactor": 14.1}, {"step": "CH2C(O)CHC(CH)O* → CH2C(O)CHC(C)O* + H*", "rev-vdW-DF2": [-0.25, 0.59, 8.3, 9.2, 9.8], "r²SCAN+rVV10": [-0.29, 0.62, 8.0, 9.0, 9.6], "optB88-vdW": [-0.18, 0.69, 7.2, 8.3, 9.1], "RPBE": [-0.32, 0.57, 8.6, 9.4, 10.0], "bonds_at_the_saddle": "C–H 1.46 Å", "log10_prefactor": 14.4}, {"step": "CH2C(O)CHC(C)O* → CHC(O)CHC(C)O* + H*", "rev-vdW-DF2": [0.17, 0.86, 5.3, 6.6, 7.6], "r²SCAN+rVV10": [0.09, 0.85, 5.4, 6.7, 7.7], "optB88-vdW": [0.29, 0.99, 4.0, 5.6, 6.7], "RPBE": [0.39, 1.09, 2.9, 4.7, 6.0], "bonds_at_the_saddle": "C–H 1.61 Å", "log10_prefactor": 14.2}, {"step": "CHC(O)CHC(C)O* → CC(O)CHC(C)O* + H*", "rev-vdW-DF2": [-0.59, 0.54, 9.0, 9.8, 10.4], "r²SCAN+rVV10": [-0.66, 0.52, 9.1, 9.9, 10.4], "optB88-vdW": [-0.49, 0.62, 8.1, 9.0, 9.7], "RPBE": [-0.63, 0.51, 9.3, 10.0, 10.6], "bonds_at_the_saddle": "C–H 1.53 Å", "log10_prefactor": 14.5}, {"step": "CC(O)CHC(C)O* → CHC(C)O* + CCO*", "rev-vdW-DF2": [0.15, 1.38, 0.2, 2.7, 4.5], "r²SCAN+rVV10": [0.2, 1.6, -2.2, 0.8, 2.8], "optB88-vdW": [0.11, 1.29, 1.1, 3.5, 5.1], "RPBE": [-0.28, 1.0, 4.3, 6.1, 7.3], "bonds_at_the_saddle": "C–C 1.95 Å", "log10_prefactor": 14.8}, {"step": "Rh(CO)2* → Rh(CO)* + CO*", "rev-vdW-DF2": [-0.12, 0.19, 10.4, 10.7, 11.0], "r²SCAN+rVV10": [-0.1, 0.2, 10.3, 10.7, 10.9], "optB88-vdW": [-0.12, 0.18, 10.5, 10.9, 11.1], "RPBE": [-0.19, 0.2, 10.3, 10.7, 11.0], "bonds_at_the_saddle": "Rh–C 2.98 Å", "log10_prefactor": 12.4}, {"step": "CHC(C)O* → CCO* + CH*", "rev-vdW-DF2": [-0.44, 0.91, 4.3, 5.9, 7.1], "r²SCAN+rVV10": [-0.55, 0.96, 3.8, 5.5, 6.7], "optB88-vdW": [-0.31, 1.03, 3.0, 4.9, 6.2], "RPBE": [-0.28, 1.11, 2.2, 4.2, 5.6], "bonds_at_the_saddle": "C–C 1.88 Å", "log10_prefactor": 13.9}, {"step": "Rh(CO)* → Rh* + CO*", "rev-vdW-DF2": [-0.03, 0.23, 10.4, 10.9, 11.2], "r²SCAN+rVV10": [-0.03, 0.24, 10.4, 10.9, 11.2], "optB88-vdW": [-0.07, 0.19, 10.9, 11.3, 11.5], "RPBE": [-0.05, 0.16, 11.2, 11.5, 11.7], "bonds_at_the_saddle": "Rh–C 2.53 Å", "log10_prefactor": 12.9}, {"step": "CCO* → CO* + C*", "times": "2", "rev-vdW-DF2": [-0.96, 0.45, 8.7, 9.5, 10.1], "r²SCAN+rVV10": [-1.08, 0.47, 8.5, 9.4, 10.0], "optB88-vdW": [-0.93, 0.45, 8.7, 9.5, 10.1], "RPBE": [-1.0, 0.44, 8.8, 9.6, 10.2], "bonds_at_the_saddle": "C–C 1.90 Å", "log10_prefactor": 13.5}, {"step": "CH* → C* + H*", "rev-vdW-DF2": [-0.16, 0.72, 6.8, 7.9, 8.7], "r²SCAN+rVV10": [-0.24, 0.72, 6.8, 7.9, 8.7], "optB88-vdW": [-0.09, 0.81, 5.8, 7.1, 8.0], "RPBE": [-0.11, 0.77, 6.2, 7.5, 8.3], "bonds_at_the_saddle": "C–H 1.37 Å", "log10_prefactor": 14.2}, {"step": "Rh* → Rh(s)", "reaction_energy_eV": {"rev-vdW-DF2": -0.4, "r²SCAN+rVV10": -0.39, "optB88-vdW": -0.38, "RPBE": -0.34}}, {"step": "CO* + O* → CO2*", "times": "4", "rev-vdW-DF2": [0.62, 1.23, -1.0, 1.3, 2.9], "r²SCAN+rVV10": [0.47, 1.14, -0.1, 2.0, 3.5], "optB88-vdW": [0.7, 1.29, -1.7, 0.7, 2.4], "RPBE": [1.05, 1.63, -5.2, -2.2, -0.1], "bonds_at_the_saddle": "C–O 1.89 Å", "log10_prefactor": 12.1}, {"step": "CO2* → CO2(g)", "times": "4", "rev-vdW-DF2": [0.69, 0.69, 9.2, 10.5, 11.4], "r²SCAN+rVV10": [1.05, 1.05, 5.5, 7.4, 8.7], "optB88-vdW": [0.61, 0.61, 10.0, 11.2, 11.9], "RPBE": [-0.37, 0.0, 13.0, 13.1, 13.1], "log10_prefactor": 16.6}, {"step": "H* + O* → OH*", "times": "7", "rev-vdW-DF2": [-0.11, 0.82, 5.0, 6.4, 7.4], "r²SCAN+rVV10": [-0.13, 0.86, 4.5, 6.1, 7.1], "optB88-vdW": [-0.13, 0.88, 4.3, 5.9, 7.0], "RPBE": [-0.14, 0.95, 3.6, 5.3, 6.5], "bonds_at_the_saddle": "O–H 1.46 Å", "log10_prefactor": 13.6}, {"step": "2 OH* → H2O* + O*", "times": "7/2", "rev-vdW-DF2": [0.6, 0.68, 6.3, 7.4, 8.1], "r²SCAN+rVV10": [0.72, 0.75, 5.6, 6.7, 7.6], "optB88-vdW": [0.62, 0.68, 6.3, 7.3, 8.1], "RPBE": [0.54, 0.8, 5.0, 6.3, 7.2], "bonds_at_the_saddle": "O–H 1.30 Å, H–O 1.16 Å", "log10_prefactor": 13.3}, {"step": "H2O* → H2O(g)", "times": "7/2", "rev-vdW-DF2": [0.65, 0.65, 8.3, 9.4, 10.0], "r²SCAN+rVV10": [0.8, 0.8, 6.8, 8.1, 8.9], "optB88-vdW": [0.65, 0.65, 8.3, 9.3, 10.0], "RPBE": [0.23, 0.23, 12.8, 13.0, 13.1], "log10_prefactor": 15.1}]}, {"dose": "O2", "sum": "27/4 O2(g) + 3 C* → 3 CO2(g) + 15/2 O*", "steps": [{"step": "O2(g) → O2*", "times": "27/4", "rev-vdW-DF2": [-2.22, 0.0, 5.2, 5.1, 5.1], "r²SCAN+rVV10": [-2.15, 0.0, 5.2, 5.1, 5.1], "optB88-vdW": [-2.24, 0.0, 5.2, 5.1, 5.1], "RPBE": [-1.64, 0.0, 5.2, 5.1, 5.1]}, {"step": "O2* → 2 O*", "times": "27/4", "rev-vdW-DF2": [-2.45, 0.23, 10.8, 11.2, 11.5], "r²SCAN+rVV10": [-2.6, 0.33, 9.7, 10.3, 10.7], "optB88-vdW": [-2.46, 0.2, 11.1, 11.4, 11.7], "RPBE": [-2.34, 0.22, 10.9, 11.3, 11.6], "bonds_at_the_saddle": "O–O 1.72 Å", "log10_prefactor": 13.2}, {"step": "C* + O* → CO*", "times": "3", "rev-vdW-DF2": [-0.45, 1.25, -0.7, 1.6, 3.3], "r²SCAN+rVV10": [-0.34, 1.33, -1.5, 1.0, 2.7], "optB88-vdW": [-0.59, 1.19, 0.0, 2.2, 3.7], "RPBE": [-0.75, 1.32, -1.4, 1.0, 2.8], "bonds_at_the_saddle": "C–O 2.04 Å", "log10_prefactor": 12.7}, {"step": "CO* + O* → CO2*", "times": "3", "values": "as above"}, {"step": "CO2* → CO2(g)", "times": "3", "values": "as above"}]}]}, "competing_reactions": {"fastest_steps_of_each_reactant_and_ligand": {"Rh(acac)(CO)2*": [{"step": "Rh(acac)(CO)2* → Rh(acac)(CO)* + CO*", "rev-vdW-DF2": [-0.26, 0.12, 11.9, 12.1, 12.2], "r²SCAN+rVV10": [-0.26, 0.13, 11.8, 12.0, 12.2], "optB88-vdW": [-0.25, 0.11, 12.0, 12.2, 12.3], "RPBE": [-0.38, 0.07, 12.3, 12.5, 12.6], "bonds_at_the_saddle": "Rh–C 2.44 Å", "log10_prefactor": 13.1}, {"step": "Rh(acac)(CO)2* → Rh(CO)2* + acac*", "values": "as above"}, {"step": "Rh(acac)(CO)2* → Rh(CH3C(O)CHC(CH2)O)(CO)2* + H*", "rev-vdW-DF2": [-0.28, 0.53, 8.1, 8.8, 9.3], "r²SCAN+rVV10": [-0.4, 0.47, 8.7, 9.3, 9.8], "optB88-vdW": [-0.18, 0.67, 6.5, 7.5, 8.2], "RPBE": [0.03, 0.84, 4.7, 6.0, 7.0], "bonds_at_the_saddle": "C–H 1.47 Å", "log10_prefactor": 13.4}, {"step": "Rh(acac)(CO)2* → Rh(acac)(CO)2(g)", "rev-vdW-DF2": [4.12, 4.12, -25.6, -18.0, -12.7], "r²SCAN+rVV10": [4.77, 4.77, -32.5, -23.7, -17.5], "optB88-vdW": [4.07, 4.07, -25.2, -17.6, -12.3], "RPBE": [1.68, 1.68, 0.3, 3.4, 5.6], "log10_prefactor": 18.2}], "O2*": [{"step": "O2* → 2 O*", "values": "as above"}, {"step": "O2* → O2(g)", "rev-vdW-DF2": [2.22, 2.22, -6.6, -2.6, 0.2], "r²SCAN+rVV10": [2.15, 2.15, -5.9, -2.0, 0.7], "optB88-vdW": [2.24, 2.24, -6.9, -2.8, 0.0], "RPBE": [1.64, 1.64, -0.4, 2.5, 4.5], "log10_prefactor": 16.9}], "acac*": [{"step": "acac* → CH3C(O)CHC(CH2)O* + H*", "values": "as above"}, {"step": "acac* + O* → CH3C(O)CHC(CH2)O* + OH*", "rev-vdW-DF2": [-0.33, 0.9, 3.1, 4.5, 5.5], "r²SCAN+rVV10": [-0.44, 0.91, 3.0, 4.4, 5.5], "optB88-vdW": [-0.28, 0.94, 2.7, 4.2, 5.2], "RPBE": [-0.1, 1.2, -0.2, 1.8, 3.3], "bonds_at_the_saddle": "C–H 1.47 Å, H–O 1.16 Å", "log10_prefactor": 12.4}], "CO*": [{"step": "CO* → C* + O*", "rev-vdW-DF2": [0.45, 1.7, -5.8, -2.8, -0.6], "r²SCAN+rVV10": [0.34, 1.67, -5.5, -2.5, -0.4], "optB88-vdW": [0.59, 1.78, -6.7, -3.5, -1.2], "RPBE": [0.75, 2.07, -9.8, -6.0, -3.4], "bonds_at_the_saddle": "C–O 2.04 Å", "log10_prefactor": 12.2}, {"step": "CO* → CO(g)", "rev-vdW-DF2": [2.17, 2.17, -6.7, -2.8, -0.1], "r²SCAN+rVV10": [2.37, 2.37, -8.8, -4.5, -1.6], "optB88-vdW": [2.11, 2.11, -6.1, -2.3, 0.3], "RPBE": [1.76, 1.76, -2.3, 0.9, 3.0], "log10_prefactor": 16.3}]}, "the_precursor_alone": {"about": "One dose and purge of the precursor on the clean face at 400 °C, in rev-vdW-DF2's simulation.", "gases_given_off_less_taken_up_per_nm2": {"CO(g)": 15, "H2(g)": 14, "Rh(acac)(CO)2(g)": -3.9}, "left_on_each_nm2": {"C2*": 4.2, "C*": 3.1}, "one_of_its_routes": "Rh(acac)(CO)2(g) → Rh(s) + 4 CO(g) + 7/2 H2(g) + 3/2 C2*", "steps": [{"step": "Rh(acac)(CO)2(g) → Rh(acac)(CO)2*", "values": "as above"}, {"step": "Rh(acac)(CO)2* → Rh(CO)2* + acac*", "values": "as above"}, {"step": "acac* → CH3C(O)CHC(CH2)O* + H*", "values": "as above"}, {"step": "CH3C(O)CHC(CH2)O* → CH2C(O)CHC(CH2)O* + H*", "values": "as above"}, {"step": "CH2C(O)CHC(CH2)O* → CH2C(O)CHC(CH)O* + H*", "values": "as above"}, {"step": "CH2C(O)CHC(CH)O* → CH2C(O)CHC(C)O* + H*", "values": "as above"}, {"step": "CH2C(O)CHC(C)O* → CHC(O)CHC(C)O* + H*", "values": "as above"}, {"step": "CHC(O)CHC(C)O* → CC(O)CHC(C)O* + H*", "values": "as above"}, {"step": "CC(O)CHC(C)O* → CHC(C)O* + CCO*", "values": "as above"}, {"step": "Rh(CO)2* → Rh(CO)* + CO*", "values": "as above"}, {"step": "CHC(C)O* → CCO* + CH*", "values": "as above"}, {"step": "Rh(CO)* → Rh* + CO*", "values": "as above"}, {"step": "CCO* → CO* + C*", "times": "2", "values": "as above"}, {"step": "CO* → CO(g)", "times": "4", "values": "as above"}, {"step": "CH* → C* + H*", "values": "as above"}, {"step": "2 C* → C2*", "times": "3/2", "rev-vdW-DF2": [0.57, 2.02, -8.1, -4.4, -1.8], "r²SCAN+rVV10": [0.72, 2.25, -10.6, -6.4, -3.5], "optB88-vdW": [0.42, 1.91, -7.0, -3.4, -1.0], "RPBE": [0.5, 1.9, -6.9, -3.4, -0.9], "bonds_at_the_saddle": "C–C 1.93 Å", "log10_prefactor": 13.3}, {"step": "2 H* → H2*, with no saddle by assumption", "times": "7/2", "note": "Many starts of H2* fell apart as they relaxed on the learned potential PET-MAD, so the simulation lets it split and rejoin with no saddle, beside any path that has one. DFT didn't test that.", "reaction_energy_eV": {"rev-vdW-DF2": 0.54, "r²SCAN+rVV10": 0.6, "optB88-vdW": 0.52, "RPBE": 0.48}}, {"step": "H2* → H2(g)", "times": "7/2", "rev-vdW-DF2": [0.59, 0.59, 8.3, 9.3, 10.0], "r²SCAN+rVV10": [0.75, 0.75, 6.5, 7.8, 8.7], "optB88-vdW": [0.52, 0.52, 9.0, 9.8, 10.4], "RPBE": [0.38, 0.38, 10.5, 11.1, 11.5], "log10_prefactor": 14.4}, {"step": "Rh* → Rh(s)", "values": "as above"}]}, "by_thermodynamics": {"about": "Each reactant's most favourable overall reaction by itself or with the film, whatever its rate, among the calculated solids and this network's gases, by rev-vdW-DF2's free energy at 300 °C.", "Rh(acac)(CO)2": {"reaction": "Rh(acac)(CO)2(g) → Rh(s) + 13/4 C(s) + 2 CO2(g) + 7/4 CH4(g)", "electronic energy, and free energy at 200, 300 and 400 °C with each gas at 1 bar, in eV": {"rev-vdW-DF2": [-2.56, -4.16, -4.47, -4.76], "r²SCAN+rVV10": [-2.56, -4.16, -4.46, -4.75], "optB88-vdW": [-2.48, -4.07, -4.38, -4.67], "RPBE": [-2.2, -3.8, -4.1, -4.4]}, "agreement": "The functionals agree on the sign at 300 °C, where they differ by up to 0.37 eV, or 9% of its mean size."}, "O2": {"reaction": "Rh(s) + O2(g) → RhO2(s)", "electronic energy, and free energy at 200, 300 and 400 °C with each gas at 1 bar, in eV": {"rev-vdW-DF2": [-2.83, -1.84, -1.65, -1.45], "r²SCAN+rVV10": [-3.03, -2.04, -1.85, -1.66], "optB88-vdW": [-3.05, -2.07, -1.87, -1.68], "RPBE": [-1.83, -0.85, -0.65, -0.46]}, "agreement": "The functionals agree on the sign at 300 °C, where they differ by up to 1.22 eV, or 81% of its mean size."}}, "decomposition_in_the_gas": {"method": "Single points in Gaussian bases in our DFT code, on PBE0-D3(BJ) structures, for the single steps that a search with the learned potential OrbMol-v2 found likeliest. Saddles have transition-state theory's rates, and bonds that break without one a ceiling, from rejoining at every collision. The rates are for 10 Pa of the vapour in 100 Pa of N2, and are forward ones alone, so less is lost where the products rejoin. Surfaces, chains and routes of several steps aren't counted, and can be far faster. Against 5 measured rates of silanes' and aluminium alkyls' eliminations at high pressure, the rates were off by a mean factor of 18.1 in ωB97M-V, 19.8 in PBE0-D3(BJ) and 86.0 in r²SCAN-D4. As free-energy barriers, in ωB97M-V, 8 differences between them of over 0.2 eV (0.68 on average) were 29% off, and 100% had the right sign. So ωB97M-V missed our pass mark (tenfold, with differences under 50% off and 85% right in sign). No transition metal's rate was checked, nor the slowing at low pressure. These rates aren't in the simulation.", "Rh(acac)(CO)2": {"no_result": "It isn't given here."}, "O2": {"fastest_at_400_°C": "O2 → 2 O", "log10 of a ceiling on the calculated channels' forward rate per second at 200, 300 and 400 °C": {"ωB97M-V": [-48.3, -38.7, -32.0], "PBE0-D3(BJ)": [-49.1, -39.4, -32.5], "r²SCAN-D4": [-51.4, -41.2, -34.1], "ωB97M(2)": [-47.9, -38.4, -31.7], "CCSD(T)": [-45.8, -36.6, -30.2]}}}}, "simulated_growth": {"about": "Simulated every 25 °C. Growth is the metal's atoms a nm² in the last cycle, and counts from 0.15. It's unlimited, as in chemical vapour deposition, if it's over 30 or if a dose of the precursor by itself still deposits over a quarter as much after 200 to 1,900 s of it, on the shared steps, which lack any traps or routes that this cycle's add. That deposit may then still be changing, by tenfold or more. What one reactant deposits otherwise is named at about that share, and etching is a net loss of the metal. Such rates assume an endless supply of gas. Self-limited growth needn't be saturated, since the cycle may clear the residues that stop a reactant by itself. A window is where growth is self-limited, the metal's share of the deposit is within 9 at.% of the film's, the precursor doesn't go on depositing with its residues, and no foreign solid is named. One is named only if it's favoured at the end of every dose (in unlimited growth, of the precursor's), among the elements and the incomplete set of compounds, nearly all binary, that were calculated. The face also has to hold over one atom a nm² of each of its foreign elements, even if only in whole ligands, so a solid may be favoured within a window too. Of several, the one that gains most for each of its atoms is named, though another may be more stable. All four functionals put every checked deposition from a halide, a carbonyl or RuO4 too far uphill, by about half of its enthalpy's mean size, so a lack of growth, or etching, may be false even where they agree.", "doubt": "In the model all sites are alike, and each fragment and top has the best place that was found, so on this face every site can act as the step's edge, and the terraces have no paths of their own. As the precursor lands, a ligand already lets go of much of its hold on the metal, so its binding includes that, and its first barriers aren't those of the whole molecule. Whether a search finds such a form is partly chance, and can make similar precursors' binding differ by over 2 eV. The precursor's carbon has no sink in the model's main runs, so any that stays shuts the face, and limits the growth by assumption. A lack of deposition by the precursor alone, or a window's upper end, is therefore no sign that it's stable. In the other limit, if its carbon can also become graphite with no barrier, which may be too easy, the precursor alone first goes on depositing at 125 °C in rev-vdW-DF2. Only bare C atoms and chains become graphite, so any other fragments can jam the face, and delay that by over 100 K. RhO2 leaves as fast as its vapour pressure in the model allows at 350 to 425 °C in RPBE. That rate is an upper bound, and the pressure can be several powers of ten off, so any etching, onset or end of growth there is unsure. In rev-vdW-DF2 at 50 to 150 and 325 to 650 °C the cycles leave over 1.5 units of adsorbed oxide on each nm². It's crowded by its footprint, a rough rule on which the growth can depend strongly. Near or below the simulated amounts of C* and O*, DFT's layers rebuild the face or react, so their saturation is unsure, and a real face may go on reacting.", "rev-vdW-DF2": {"outcomes": {"50 °C": "no growth of Rh, with solid C favoured", "75 to 125 °C": "self-limited growth, with solid C favoured", "150 to 650 °C": "self-limited growth"}, "°C": [100, 150, 200, 250, 300, 350, 400], "Rh in a cycle": [1.6, 3.7, 4.6, 4.6, 4.5, 4.2, 4.6], "Rh from the precursor alone, with no sink for its carbon": [0.0072, 0, 0, 0, 0, 0, 0], "Rh from the precursor alone, if its residues can form solids, and its carbon graphite, with no barrier": [0.021, 5.1, 26, 460, 5600, 45000, 130000], "still_changing_in_the_last_cycle": "50 °C", "earlier_cycles_that_did_grow_where_the_last_doesn't,_if_ten_or_more": {"50 °C": 12}, "C left in broken ligands by its first dose": [9.9, 13, 11, 11, 11, 11, 12], "at_50_°C_where_the_cycles_give_no_growth": {"left_on_each_nm2": {"CHC(C)O*": 5.9, "O2*": 2.9, "RhO2*": 2.8, "O*": 0.62}, "most_limiting_step": "The face is still slowly filling with O, of which the doses remove less than they bring."}}, "r²SCAN+rVV10": {"outcomes": {"50 to 75 °C": "no growth of Rh, with solid C favoured", "100 °C": "no growth of Rh, with solid Rh2O3 favoured", "125 °C": "no growth of Rh, with solid RhO2 favoured", "150 to 650 °C": "self-limited growth"}, "°C": [100, 150, 200, 250, 300, 350, 400], "Rh in a cycle": [0.089, 2.5, 4.3, 4.5, 4.7, 4.8, 5.0], "Rh from the precursor alone, with no sink for its carbon": [0.0054, 0, 0, 0, 0.0071, 0, 0], "Rh from the precursor alone, if its residues can form solids, and its carbon graphite, with no barrier": [0.01, 0.39, 6.6, 37, 480, 4700, 33000], "still_changing_in_the_last_cycle": "100 °C", "earlier_cycles_that_did_grow_where_the_last_doesn't,_if_ten_or_more": {"125 °C": 16}, "C left in broken ligands by its first dose": [12, 12, 13, 11, 11, 11, 12], "at_125_°C_where_the_cycles_give_no_growth": {"left_on_each_nm2": {"O*": 19, "CHC(C)O*": 5.9, "RhO2*": 0.063}, "most_limiting_step": "CC(O)CHC(C)O* → CHC(C)O* + CCO*, in the dose and purge of O2. Its barrier on the bare face is 1.60 eV. Made ten times faster both ways, it raises the growth a few cycles later from 0.02 to 1.9, the most of 19 tried that pile up no residue. Over the last 20 of 200 more cycles the mean growth is 1.9 with that haste, and 0.02 without."}}, "optB88-vdW": {"outcomes": {"50 °C": "no growth of Rh, with solid RhO2 favoured", "75 to 100 °C": "self-limited growth, with solid C favoured", "125 to 650 °C": "self-limited growth"}, "°C": [100, 150, 200, 250, 300, 350, 400], "Rh in a cycle": [2.2, 4.8, 5.2, 5.2, 5.3, 5.2, 5.5], "Rh from the precursor alone, with no sink for its carbon": [0, 0, 0, 0, 0, 0, 0], "Rh from the precursor alone, if its residues can form solids, and its carbon graphite, with no barrier": [0, 6.0, 7.6, 58, 850, 9100, 89000], "still_changing_in_the_last_cycle": "50 °C", "C left in broken ligands by its first dose": [10, 15, 14, 11, 11, 12, 13], "at_50_°C_where_the_cycles_give_no_growth": {"left_on_each_nm2": {"CHC(C)O*": 5.9, "RhO2*": 3.4, "O*": 1.5, "O2*": 0.77}, "most_limiting_step": "None was confirmed. Making O2* → 2 O* ten times faster both ways raises the growth a few cycles later from -0.00043 to 0.0036, the most of 20 tried that pile up no residue, but that gain fades. Over the last 20 of 200 more cycles the mean growth is -0.00035 with that haste, and 0.0029 without. No other step was followed so long."}}, "RPBE": {"outcomes": {"50 °C": "no growth of Rh, with solid C favoured", "75 °C": "no growth of Rh", "100 to 125 °C": "self-limited growth, with solid C favoured", "150 to 400 °C": "self-limited growth", "425 °C": "no growth of Rh", "450 to 650 °C": "etching"}, "°C": [100, 150, 200, 250, 300, 350, 400], "Rh in a cycle": [0.32, 4.2, 4.9, 5.4, 5.5, 5.4, 3.5], "Rh from the precursor alone, with no sink for its carbon": [0, 0, 0, 0, 0, 0, 0], "Rh from the precursor alone, if its residues can form solids, and its carbon graphite, with no barrier": [0.082, 5.4, 64, 900, 6900, 34000, 100000], "still_changing_in_the_last_cycle": "50 °C", "C left in broken ligands by its first dose": [6.0, 13, 11, 9.6, 9.4, 9.3, 8.9], "at_75_°C_where_the_cycles_give_no_growth": {"left_on_each_nm2": {"CHC(C)O*": 4.6, "RhO2*": 4.1, "CO*": 1.2, "O2*": 0.3}, "most_limiting_step": "CHC(C)O* → CCO* + CH*, in the dose and purge of O2. Its barrier on the bare face is 1.11 eV. Made ten times faster both ways, it raises the growth a few cycles later from 0.068 to 0.11, the most of 25 tried that pile up no residue. Over the last 20 of 200 more cycles the mean growth is 0.18 with that haste, and 0.067 without."}}, "rev-vdW-DF2, if every adsorbate crowds every other": {"50 to 100 °C": "no growth of Rh, with solid C favoured", "125 to 375 °C": "no growth of Rh, with solid RhO2 favoured", "400 to 650 °C": "self-limited growth"}}, "one_simulated_cycle": {"about": "Cycle 3 of rev-vdW-DF2's simulation at 275 °C, on each nm². Only the largest amounts are given.", "doses": [{"dose": "Rh(acac)(CO)2", "gases_given_off_less_taken_up": {"CO(g)": 14, "H2O(g)": 11, "CO2(g)": 7.2, "H2(g)": 4.7, "Rh(acac)(CO)2(g)": -4.6}, "left_after_its_purge": {"C*": 9.3, "C2*": 0.59}}, {"dose": "O2", "gases_given_off_less_taken_up": {"O2(g)": -21, "CO2(g)": 10, "CO(g)": 0.044}, "left_after_its_purge": {"O*": 21, "RhO2*": 0.22}}]}, "simulated_window_up_to_400_°C": {"rev-vdW-DF2": "150 to 400 °C", "r²SCAN+rVV10": "150 to 400 °C", "optB88-vdW": "125 to 400 °C", "RPBE": "150 to 400 °C", "agreement": "All have one, and share 150 to 400 °C.", "rev-vdW-DF2, if every adsorbate crowds every other": "400 °C", "what the precursor's own deposition leaves of each window if its carbon can also become graphite with no barrier": {"rev-vdW-DF2": "none", "r²SCAN+rVV10": "150 °C", "optB88-vdW": "125 °C", "RPBE": "none"}, "caveat": "Within rev-vdW-DF2's window, a long dose of the precursor by itself favours solid C. It might go on decomposing on that solid, which the model can't show, so a real window may end far lower.", "solids_within_a_cycle": "At 275 °C rev-vdW-DF2 favours solid C after Rh(acac)(CO)2, by 1.05 eV an atom; and RhO2 after O2, by 0.46 eV an atom. The model keeps such atoms on top, for another dose to remove, so a real film may be less pure, or that solid.", "self-limited growth, without the window's other conditions": {"rev-vdW-DF2": "75 to 400 °C", "r²SCAN+rVV10": "150 to 400 °C", "optB88-vdW": "75 to 400 °C", "RPBE": "100 to 400 °C"}}}